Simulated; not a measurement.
{"material": "amorphous In₄₁Zn₄₀Hf₁₉ oxide", "nominal_atomic_percent": {"Hf": 7.93, "In": 17.12, "O": 58.25, "Zn": 16.7}, "how_its_cells_were_made": "The learned potential PET-MAD-S 1.6 cooled 6 melts of about 101 atoms (starting temperature 3000 to 4400 K) at 67 to 240 K/ps, with its pressure corrected to DFT's, to 45% of their starting temperature, and then to 300 K in a few ps. VASP, in r²SCAN+rVV10 without spin, then relaxed each glass's atoms and volume at 0 K. Springs kept the hot anions from pairing. So fast a quench leaves more disorder than a real glass has, and the composition may really crystallise or unmix.", "cell": "Number 2 of 6. One cell's values scatter about the glass's.", "atoms_in_the_cell": {"Hf": 8, "In": 16, "O": 56, "Zn": 16}, "structure": {"method": "A learned potential's quench, last relaxed in r²SCAN+rVV10 by our DFT code.", "cubic_cell_side_angstrom": 10.616, "positions_angstrom": {"Hf": [[6.44, 7.31, 8.45], [1.21, 5.44, 1.49], [8.16, 0.85, 1.21], [1.01, 3.68, 4.53], [3.24, 8.58, 2.95], [5.29, 10.49, 0.15], [8.98, 3.88, 2.38], [8.51, 7.27, 0.92]], "In": [[3.73, 1.19, 5.55], [4.95, 7.13, 5.49], [1.55, 0.6, 10.3], [1.68, 6.66, 6.82], [8.92, 1.03, 4.47], [3.83, 9.47, 7.82], [0.48, 0.87, 7.11], [6.95, 10.25, 6.71], [1.22, 7.73, 9.85], [8.5, 6.19, 5.29], [6.35, 4.12, 0.28], [0.99, 0.89, 3.09], [3.83, 2.67, 2.08], [8.88, 10.25, 9.18], [4.65, 2.05, 8.67], [6.28, 3.44, 4.22]], "O": [[1.26, 9.34, 0.49], [5.43, 6.08, 10.09], [5.19, 0.58, 7.14], [9.9, 0.99, 10.52], [4.88, 4.9, 4.99], [6.43, 10.58, 1.85], [7.85, 4.84, 3.88], [4.87, 1.95, 3.86], [10.31, 7.24, 5.64], [0.02, 0.12, 5.22], [10.23, 2.55, 3.53], [8.1, 2.82, 0.69], [4.89, 2.01, 0.35], [1.89, 6.93, 2.79], [6.73, 7.7, 1.87], [7.06, 0.5, 9.98], [5.42, 4.25, 2.2], [9.27, 7.91, 2.87], [3.63, 0.25, 9.46], [7.3, 10.28, 4.64], [5.07, 6.02, 7.43], [9.65, 3.89, 8.55], [10.5, 5.13, 3.39], [4.5, 7.03, 3.36], [7.92, 5.31, 1.31], [7.17, 3.12, 6.11], [5.54, 8.56, 6.91], [8.73, 9.28, 0.48], [10.48, 6.81, 0.68], [8.72, 0.9, 7.23], [6.89, 7.3, 4.65], [8.02, 6.88, 9.64], [2.42, 6.03, 0.07], [8.01, 8.79, 7.79], [2.17, 2.04, 4.41], [1.18, 1.95, 8.77], [1.41, 9.46, 3.31], [7.75, 2.18, 3.09], [2.41, 10.54, 6.63], [6.07, 3.53, 8.92], [2.82, 7.87, 5.53], [3.59, 2.69, 7.02], [2.41, 4.14, 2.66], [5.59, 8.8, 9.58], [0.14, 9.7, 8.3], [2.23, 1.38, 1.51], [2.81, 7.77, 8.45], [9.59, 0.2, 2.56], [4.08, 9.95, 4.18], [2.11, 5.16, 5.32], [7.79, 5.93, 7.21], [0.16, 3.06, 6.27], [4.14, 9.09, 1.27], [2.41, 5.02, 7.98], [10.57, 3.94, 1.01], [0.12, 6.85, 8.27]], "Zn": [[0.23, 7.16, 3.74], [9.84, 8.32, 7.24], [6.4, 4.47, 7.27], [7.55, 8.69, 3.45], [3.37, 5.47, 3.7], [3.68, 5.96, 9.18], [1.05, 3.72, 8.0], [5.2, 7.57, 0.66], [5.68, 0.19, 3.56], [6.31, 6.05, 2.9], [9.2, 5.72, 8.66], [8.78, 2.88, 7.12], [1.59, 9.42, 5.27], [10.42, 9.19, 1.77], [9.84, 2.88, 10.16], [3.7, 4.49, 6.52]]}}, "density": {"method": "The volume that VASP's r²SCAN+rVV10 gave after the learned potential's quench.", "known_error": "It was 4% from the measured density (root mean square) in 45 oxide glasses and dense films.", "g_per_cm3": 7.23}, "thermal_conductivity": {"method": "Calculated by the harmonic theory of Allen and Feldman, in r²SCAN+rVV10 without spin, by our plane-wave PAW DFT code. That relaxed the cell's atoms again at its volume, to 0.003 eV/Å, and found its force constants by perturbation theory, at 500 eV and Γ. They were interpolated to 4×4×4 wavevectors, with the long-ranged forces of the Born charges. A mode's diffusivity sums its couplings to the others by the heat flux, and we gave that sum's delta function a Gaussian's standard deviation of 0.99 meV, which is four spacings of the lower half of the modes. The modes have Bose–Einstein statistics, and the structure is frozen at every temperature. Anharmonicity, the long free paths of sound waves, any electrons' heat and a film's interfaces are left out.", "known_error": "It usually reads low, and it failed its check on films. For about 55 bulk oxide glasses at room temperature, it gave a median 0.8 of the measured value, and 0.65 to 1.1 for eight in ten. About a quarter of those were measured as diffusivities, which we multiplied by our own heat capacities. For 19 oxide and nitride films the median was 0.8 too, but that range was 0.5 to 1.6, and it predicted the changes between one laboratory's films no better than assuming none. In–Zn and In–Ga–Zn oxides read 0.45 to 0.75, and no oxide of Hf or Zr could be checked. Other temperatures are nearly unchecked, and the cold values can be much lower still, as Si₃N₄'s was at 100 K.", "at_300_k_w_per_m_k": 0.842, "along_x_y_and_z_at_300_k_w_per_m_k": [0.795, 0.856, 0.875], "by_temperature_w_per_m_k": {"100 K": 0.467, "150 K": 0.617, "200 K": 0.722, "250 K": 0.793, "300 K": 0.842, "400 K": 0.901, "500 K": 0.933, "600 K": 0.951}}, "dielectric_response": {"method": "Perturbation theory in r²SCAN+rVV10 by our DFT code, on a shifted 2×2×2 mesh, with the ions' part from the harmonic modes at Γ. One soft mode can dominate that part in a cell.", "known_error": "These weren't themselves checked against measurements. In 356 oxide cells both constants were a median 2% above those of a method in VASP, whose static constant erred by about 25% against measured oxides. That one was 1.6 to 1.8 times too high for five of nine films with much La or Zr, and only 0.4 to 0.6 of the four highest measured constants, those of Nb₂O₅, SrTa₂O₆, LaLuO₃ and a bismuth borate.", "electronic_dielectric_constant": 4.43, "static_dielectric_constant": 18.4, "mean_born_charges_e": {"Hf": 4.98, "In": 3.3, "O": -2.27, "Zn": 2.16}}, "notes_on_the_results": {"remarks": ["2 of the 6 melts showed Bragg peaks at first, and ended amorphous only when cooled again, faster."]}, "run_times": ["r²SCAN+rVV10 relaxation, perturbation theory with a field and Allen–Feldman sums in our DFT code (96 atoms): 602 s on 16 vCPUs (AMD EPYC)."]}